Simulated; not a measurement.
{"film": "amorphous In–Ga–Zn oxide (In:Ga:Zn = 2:1:2)", "defect": "one added H", "series": "Added H atoms in amorphous In–Ga–Zn oxide (In:Ga:Zn = 2:1:2), from site to site", "method": "Plane-wave PAW DFT in our DFT code, at the one k-point (¼, ¼, ¼) and at the film's own fixed lattice. r²SCAN found the structures, with the middle of a smooth cutoff at 330 eV in the searches and then at 540 eV. HSE06, DD-PBE0 and HISS are single points at those structures, at 510 eV. DD-PBE0 has 1/ε∞ = 0.265 of exact exchange, by the film's calculated ε∞, and HISS is a double range-separated hybrid. An even number of electrons was relaxed without spin, and then tested for a lower magnetic state in r²SCAN, but in the hybrids only at saddles with a narrow gap. \"HSE06, relaxed\" is no single point, but has each structure converged again in HSE06. At each charge DFT relaxed starting structures about the site, and for a full shell that stayed there a learned potential proposed more. The lowest form at the site was taken, which needn't be the lowest in the cell. Where hops were searched, it then settled, step by step, into any lower minimum that it reaches with its electrons kept, either over less than 0.2 eV or, if that minimum is no hop away, by a way no higher than its lowest hop. Values are for the settled form unless they say otherwise. H was searched throughout one sphere, of radius 3.5 Å about an O, so its forms lie at different places. At +1 it's a hydroxyl. At −1 it was searched as H⁻ on metal, and separately as a hydroxyl beside two electrons that metals trap within 4.2 Å of the H, and a level takes the lower of those in each method unless it says otherwise. That second search mostly began by drawing two metals together as the O between them made way. It had no learned potential, hops or settling, so how fast its form arises is unknown, and charge 0 wasn't started from it. A formation energy has the Fermi level at the conduction edge, counts O from ½O₂ and H from ½H₂ at rest, and has Kumagai and Oba's correction for a charge's images. A level (q/q′) is the Fermi level at which those charges tie. Levels are counted from the same method's conduction edge in the perfect cell, with its atoms at rest, so a negative one is in the gap and a positive one in the band. That edge is at Γ, from a 2×2×2 mesh. Electrons that spread over more than a quarter of the atoms are the band's, and give no value. Atoms' shares and charges, lengths and harmonic wavenumbers are r²SCAN's. A free energy adds the ideal gas and three modes for each atom that comes or goes, and no other change in the film's vibrations or edges. To see whether the glass itself had relaxed, each full shell's form was undone, with any missing O put back in the best of up to 25 holes. A form one hop away wasn't, and may include such a gain. It's the end of one of the lowest few hops, and others may end lower. In, Ga and Zn count as bonded to O within 2.65, 2.35 and 2.5 Å, and to H within 2.45, 2.2 and 2.25. A bond to O is broken or made if it passes that by 0.15 Å on both sides. Coordinates are in Å from the O, the vacant site, the H or the middle of two H.", "film's_making": "The film is modelled by 7 cubic, periodic and stoichiometric cells of 161 atoms, with no surface and no hydrogen of their own. A learned potential cooled each from a melt, at 10 K/ps from 1,900 to 700 K, at no pressure. 1 more of this film's cells was dropped for beginning to crystallise. r²SCAN relaxed the cells to zero pressure, though a cube keeps a shear stress of about 1 GPa, and aged them: it put a vacancy (neutral, and +2) or a proton at each O, or a hydride beside each metal atom, relaxed, undid that and relaxed again, and kept any form that was over 0.04 eV lower with no O–O or metal–metal bond. A wider search can still find lower ones. A sputtered or ALD film isn't made so, and its structure may differ.", "known_errors": "At 34 sites r²SCAN's search was repeated with twice the effort and another seed. Of their 60 forms, 49 kept their energy within 0.05 eV. Seven came out lower, by up to 0.4 eV (about 30% of r²SCAN's gap), and four higher, by up to 0.75. Forms in five compositions were relaxed again in cells eight times as large, in r²SCAN at the lower cutoff and with no new search. Some bare vacancies then gave their electrons to the band, and fell by 0.4 to 1.5 eV (30% of r²SCAN's gap or more), so the small cell can hold forms that a film wouldn't. They were all three neutral ones whose filled level lay within 0.3 eV of the conduction edge, three of 13 from there to 0.7, and seven of nine at +1 within 0.6, but none of 13 deeper forms. With electrons kept at the defect, 39 levels moved by 0.05 eV (root mean square; 4% of that gap), and 81 formation energies by 0.06, but 20 others, in which more than five atoms move over 0.5 Å, by 0.18 (15%). At the same structures, 16 r²SCAN levels differed in VASP by 0.04 eV, and 40 formation energies by 0.07 (root mean squares; 3 and 5% of the gap). From each method's conduction edge, 29 levels lay on average 0.57 eV higher in r²SCAN than in the RPA with G₀W₀'s edge, and 0.40 higher in HSE06 (19 and 14% of G₀W₀'s gap). DD-PBE0's and HISS's differed from the RPA's by 2 and 5% of it (root mean squares), though their gaps are 17% wider. Those tests were made before the hydroxyl was searched at −1. With about twice the starts its energy stayed within 0.05 eV at 17 of 24 sites, fell at six, by up to 0.3 eV (about 25% of r²SCAN's gap), and rose at one, by 0.4. A site then also starts from the whole cell's other minima, which lowered about one in eight, by a median of 0.3 eV and up to 1.2. Others may be missed by as much. In cells eight times as large, 20 forms with two electrons trapped beside one H were relaxed again too. Five of the nine whose filled level lay over r²SCAN's conduction edge or within 0.3 eV of it gave them to the band, but none of 11 deeper ones. With their electrons kept, their levels moved by 0.05 eV (root mean square; 3% of r²SCAN's gap). With the hydroxyl, 13 r²SCAN levels differed in VASP by 0.02 eV (2% of the gap), and 11 lay on average 0.57 eV over the RPA's, HSE06's 0.36 over, DD-PBE0's 0.04 under and HISS's 0.06 over (19, 12, 1 and 2% of G₀W₀'s gap). The correction for images puts its whole charge at the H, which by a model of two point charges lowers its level by about 0.02 eV.", "lab_check": "We found no measured thermodynamic level or formation energy of this defect in an amorphous film, so those and their trends with composition are unchecked. r²SCAN and HSE06 make H a shallow donor in crystalline ZnO, In₂O₃ and β-Ga₂O₃, as H or muonium is observed to be, while DD-PBE0 and HISS put its (+1/−1) level 0.3 eV under β-Ga₂O₃'s conduction edge. In dense amorphous InGaZnO₄ each method makes the lowest H⁺ stabler than the lowest H⁻ up to the conduction edge, in all eight cells, and in HSE06 no neutral atom was stable at any of 58 sites, as measured carriers and muons imply. A hydroxyl beside two trapped electrons, which was searched after that check, is stabler than the cell's lowest H⁺ at the edge in one of them in DD-PBE0 and HISS, and in none in r²SCAN or HSE06. With no bar set, H⁻'s filled level there (at the 50 or so sites where it stood out from the valence band) was on average 27% shallower in HSE06 than a measured state that grows with H but may be OH's, and 3 to 6% deeper in HISS and DD-PBE0. Five of hydrogen's harmonic wavenumbers in crystalline ZnO and In₂O₃ were 5.3% from measured ones in r²SCAN (root mean square, with the stretches' anharmonicity taken out), which just misses our bar of 5%. HSE06's gap of amorphous InGaZnO₄ is 21% under measured ones, and DD-PBE0's and HISS's are 8 to 9% over.", "cell": {"atoms": "In28 Ga14 Zn28 O91", "side_Å": 12.76, "film's_density_g/cm³": 6.03}, "site": "cell 5, site 157, an O that was chosen at random, apart from its cell's others", "cell's_gap_eV": {"r²SCAN": 1.16, "HSE06": 2.26, "DD-PBE0": 3.1, "HISS": 3.17, "HSE06, relaxed": 2.3}, "calculated_static_permittivity_in_the_correction": 13.2, "charges": [{"charge": "+1", "starting_structures": "56, of which 10 went to another place or bonding", "hydrogen_is": "a hydroxyl", "hydrogen": [{"nearest_O_Å": 1.031, "next_O_Å": 1.47, "between_those_O_Å": 2.5, "nearest_O's_metals": "Ga at 1.98 Å (4 O), In at 2.24 Å (5 O), In at 2.31 Å (6 O)", "Bader_charge_e": 0.64}], "from_the_chosen_site_Å": 3.07, "film's_change": {"furthest_move": "In by 0.69 Å", "move_over_0.5_Å": "1 In and 1 O", "bonds_broken": "2 In–O", "bonds_made": "1 In–O and 1 Ga–O"}, "atoms_within_3.5_Å_xyz": "H 0.00 0.00 0.00; O -1.02 0.05 0.15; O 1.47 -0.05 -0.06; In 1.65 1.63 1.19; In -1.96 -1.16 -1.47; Ga -2.16 1.66 -0.06; In -1.37 0.19 2.43; O -0.16 2.00 2.09; In 2.13 0.44 -2.01; O 0.68 1.90 -2.23; In 2.60 -1.89 0.23; O -2.68 0.92 -1.66; O -0.82 -3.03 -1.19", "H's_wavenumbers_cm⁻¹": [2430, 1285, 1080], "formation_energy_eV": {"r²SCAN": -1.17, "HSE06": -1.06, "DD-PBE0": -0.7, "HISS": -0.69, "HSE06, relaxed": -1.04}, "of_which_the_images'_correction_in_r²SCAN_eV": 0.08}, {"charge": "0", "searched_without": "any start from the hydroxyl beside trapped electrons, which with one electron may be a form too, and the lowest", "starting_structures": "2, of which 2 gave electrons to the conduction band", "no_form": "r²SCAN found none here, and the hybrids weren't tried."}, {"charge": "−1", "searched_as": "H⁻ on metal", "starting_structures": "45, of which 6 went to another place or bonding and 5 gave electrons to the conduction band", "hydrogen_is": "H on metal", "hydrogen": [{"nearest_O_Å": 2.489, "its_metals": "In at 1.83 Å (5 O), In at 2.22 Å (5 O)", "Bader_charge_e": -0.45}], "from_the_chosen_site_Å": 3.44, "film's_change": {"furthest_move": "O by 0.59 Å", "move_over_0.5_Å": "1 O"}, "atoms_within_3.5_Å_xyz": "H 0.00 0.00 0.00; In -1.20 1.27 -0.52; In 1.69 -0.42 -1.38; O -0.06 0.03 2.49; O 0.55 1.41 -2.01; O 0.32 -2.04 -1.61; O -2.01 -1.69 0.42; O 2.35 -1.10 0.63; Ga -0.57 -2.64 -0.11; O 0.14 2.59 0.77; Zn 1.15 -1.50 2.06; Ga 0.88 1.64 2.18; Zn -1.96 -0.60 2.01; O -2.65 1.04 1.20; O -2.62 0.32 -1.71; O 3.10 1.11 -0.74; O 0.19 -3.10 1.46; In 1.84 2.80 -0.75", "H's_wavenumbers_cm⁻¹": [1446, 873, 714], "highest_filled_Kohn–Sham_level_with_over_8%_on_H,_where_near_or_over_the_valence_edge_eV": {"r²SCAN": -0.93, "HSE06": -1.8, "DD-PBE0": -2.61, "HISS": -2.58, "HSE06, relaxed": -1.83}, "formation_energy_eV": {"r²SCAN": 1.37, "HSE06": 1.18, "DD-PBE0": 0.81, "HISS": 0.79, "HSE06, relaxed": 1.15}, "of_which_the_images'_correction_in_r²SCAN_eV": 0.12, "a_lower_form_one_hop_away": {"hop": "H moves among the metals", "barrier_in_r²SCAN_eV": 0.84, "formation_energy_eV": {"r²SCAN": 0.79, "HSE06": 0.5, "DD-PBE0": 0.12, "HISS": -0.02, "HSE06, relaxed": 0.47}}, "to_add_for_a_free_energy_eV": {"for its H, against 0.05 bar of H₂": {"100 °C": 0.3, "250 °C": 0.43}}}, {"charge": "−1", "searched_as": "a hydroxyl beside two trapped electrons", "starting_structures": "98, of which 13 went to another place or bonding, 40 gave electrons to the conduction band and 6 trapped their charge elsewhere in the film, but the structure given came from a search of the whole cell, whose runs are in that one's record", "hydrogen_is": "a hydroxyl", "hydrogen": [{"nearest_O_Å": 1.025, "next_O_Å": 1.49, "between_those_O_Å": 2.51, "nearest_O's_metals": "Ga at 1.99 Å (4 O), In at 2.25 Å (5 O), In at 2.30 Å (6 O)", "Bader_charge_e": 0.64}], "trapped_electrons": {"of_the_highest_filled_level": "In with 4 O has 24% (and gains 0.72 e)"}, "from_the_chosen_site_Å": 3.08, "film's_change": {"furthest_move": "In by 1.33 Å", "move_over_0.5_Å": "2 In and 4 O", "bonds_broken": "2 In–O and 1 Ga–O", "bonds_made": "2 In–O and 1 Ga–O"}, "atoms_within_3.5_Å_xyz": "H 0.00 0.00 0.00; O -1.01 0.06 0.18; O 1.49 -0.07 -0.07; In 1.66 1.62 1.16; In -1.99 -1.21 -1.39; Ga -2.15 1.68 -0.05; In -1.34 0.21 2.45; O -0.12 1.99 2.12; In 2.13 0.39 -2.04; O 0.72 1.88 -2.19; In 2.58 -1.94 0.18; O -0.54 -1.35 -2.91; O -2.71 0.87 -1.59; O -0.02 -1.20 3.20", "H's_wavenumbers_cm⁻¹": [2536, 1267, 1052], "trapped_electrons'_Kohn–Sham_level_eV": {"r²SCAN": 0.31, "HSE06": 0.0, "DD-PBE0": -0.67, "HISS": -0.21, "HSE06, relaxed": -0.4}, "formation_energy_eV": {"r²SCAN": 0.68, "HSE06": 0.4, "DD-PBE0": 0.09, "HISS": 0.26, "HSE06, relaxed": 0.23}, "of_which_the_images'_correction_in_r²SCAN_eV": 0.05}], "level_(+1/−1)_from_the_conduction_edge_eV": {"r²SCAN": 0.92, "HSE06": 0.73, "DD-PBE0": 0.4, "HISS": 0.47, "HSE06, relaxed": 0.63}, "that_level_with_each_form_at_−1_eV": {"searched as H⁻ on metal": {"r²SCAN": 1.27, "HSE06": 1.12, "DD-PBE0": 0.76, "HISS": 0.74, "HSE06, relaxed": 1.09}, "searched as a hydroxyl beside two trapped electrons": {"r²SCAN": 0.92, "HSE06": 0.73, "DD-PBE0": 0.4, "HISS": 0.47, "HSE06, relaxed": 0.63}}, "that_level_with_the_lower_forms_one_hop_away_eV": {"r²SCAN": 0.92, "HSE06": 0.73, "DD-PBE0": 0.4, "HISS": 0.33, "HSE06, relaxed": 0.63}, "stable_charge_at_the_conduction_edge,_before_any_hop": {"r²SCAN": "+1", "HSE06": "+1", "DD-PBE0": "+1", "HISS": "+1", "HSE06, relaxed": "+1"}, "those_methods_agree_on_it": true, "notes": ["In the second form at −1, in r²SCAN, HSE06 and HISS, the highest filled level lies over the conduction edge or within 0.3 eV of it, so in a larger cell the band may take its electrons.", "In the second form at −1, the film doesn't go back once the defect is undone, but in r²SCAN stays 0.37 eV over where it began."], "note_on_the_runs": "A run of rough relaxations has up to four, with the time of all and the steps of the longest.", "run_times": ["rough r²SCAN relaxations of a search, in our DFT code, 32 runs (161 to 162 atoms): 52 to 550 s each on 8 vCPUs (AMD EPYC).", "relaxations with a learned potential, and not DFT, 2 runs (162 atoms): 7 s each on one shared H100.", "r²SCAN relaxation and single point, in our DFT code, 6 runs (161 to 162 atoms): 186 to 508 s each on 8 vCPUs (AMD EPYC, Intel Xeon).", "single points in HSE06, DD-PBE0, HISS, with the search for lower states, in our DFT code, 3 runs (161 to 162 atoms): 36 to 45 s each on one H200.", "HSE06 relaxation and single point, in our DFT code, 3 runs (161 to 162 atoms): 20 to 21 s each on one H200.", "r²SCAN force constants by finite differences, in our DFT code, 3 runs (162 atoms): 194 to 352 s each on 8 vCPUs (AMD EPYC).", "the molecule H₂ in each method, in our DFT code (2 atoms): 104 s on one H200.", "rough r²SCAN relaxations of a search, in our DFT code, 27 runs (161 to 162 atoms): 94 to 1,708 s each on 4 vCPUs (AMD EPYC, Intel Xeon).", "single points in HSE06, DD-PBE0, HISS, with the search for lower states, in our DFT code (162 atoms): 45 s on one H100.", "HSE06 relaxation and single point, in our DFT code (162 atoms): 27 s on one H100.", "single points in r²SCAN, HSE06, DD-PBE0, HISS, with the search for lower states, in our DFT code (161 atoms): 113 s on one H200.", "single points in HSE06, with the search for lower states, in our DFT code (161 atoms): 37 s on one H200."]}